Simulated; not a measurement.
{"formula": "Ba5SnI4", "space_group": "I4/m", "property": "Bader charges", "method": {"name": "r²SCAN+rVV10, with Bader's analysis of the density", "program": "our DFT code", "known_error": "In our tests on over 100 crystals, our DFT code's and VASP's mean charges of an element differed by 0.01 e in the median, and by about 0.3 e at most, in perchlorates, where our DFT code's match a calculation with all the electrons."}, "notes": ["A Bader charge is not an oxidation state: in a salt it's usually smaller, and in an alloy it also counts how the atoms share the space.", "Our own script averages the atoms' charges, and gives any maximum of the density on a bond between two like atoms of a non-metal or metalloid to those atoms.", "Electrons between the atoms, as in an electride, count as an atom's unless the density has a maximum there.", "The values leave out spin–orbit coupling."], "structure": {"cell": {"a": 11.117, "c": 6.997}, "sites": [["Ba", "2a", 0, 0, 0], ["Ba", "8h", 0.2153, 0.3998, 0], ["Sn", "2b", 0, 0, 0.5], ["I", "8h", 0.0946, 0.6933, 0]], "relaxed_in": "r²SCAN+rVV10", "starting_structure": "a calculated one from the Alexandria database"}, "values": {"mean_charges_e": {"Ba": 1.22, "Sn": -2.2, "I": -0.98}, "mean_basin_volumes_Å3": {"Ba": 31.9, "Sn": 63.6, "I": 52.3}}, "ground_state": {"method": "r²SCAN+rVV10", "program": "our DFT code", "energy_above_hull_meV_per_atom": 0, "magnetic_order": "none"}, "run_times": {"this_property": ["Our DFT code, r²SCAN+rVV10 single point with Bader charges (10 atoms, 256 k-points): 10 s on 16 vCPUs (AMD EPYC)."]}}